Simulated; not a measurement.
{"formula": "AlSb", "space_group": "F-43m", "property": "relaxed structure and ground state", "method": {"name": "revTPSS", "program": "VASP 6.6.1", "in_general": "The crystal is relaxed with density functional theory in VASP, a plane-wave PAW code, using revTPSS, a meta-GGA functional, with spin. DFT starts from a learned potential's guess (PET-MAD or PET-OMat) where that lies near the starting structure, and from the starting structure too where the guess goes far. A few collinear magnetic orders are tried wherever a moment survives, and the relaxation keeps the starting symmetry unless such an order lowers it. All this is at 0 K, for perfectly ordered crystals, without zero-point energy, spin–orbit coupling, a Hubbard U or long-range dispersion forces. VASP gives the energies, forces and stresses, and our own optimiser moves the atoms and the cell, with the stress corrected for the finite cutoff.", "caveats": ["In our tests this functional took one or more elements, which it isn't run on, to energies that seem too low by over 0.1 eV per atom. A compound could do the same."]}, "structure": {"cell": {"a": 6.174}, "sites": [["Al", "4a", 0, 0, 0], ["Sb", "4c", 0.25, 0.25, 0.25]], "relaxed_in": "revTPSS", "starting_structure": "a measured one from the Crystallography Open Database", "before_relaxation": {"space_group": "F-43m", "cell": {"a": 6.126}, "sites": [["Al", "4a", 0, 0, 0], ["Sb", "4c", 0.25, 0.25, 0.25]]}}, "values": {"volume_Å3_per_atom": 29.42, "density_g_per_cm3": 4.2, "formation_energy_eV_per_atom": -0.103, "band_gap_eV": 1.25, "least_direct_gap_eV": 1.79, "magnetic_order": "none"}, "measured": ["Measured at an unlisted temperature: a = 6.135 Å (Wyckoff, Crystal Structures, volume 1, 1963; COD 9008832). The relaxed volume is 1.9% larger.", "The calculation began from the structure of COD 1010152 (Owen and Preston, Proceedings of the Physical Society of London, 1923, doi:10.1088/1478-7814/36/1/339)."], "notes_on_the_results": {"notes": ["Relaxed AlSb: space group F-43m, 2 atoms in the primitive cell, 29.42 Å³ per atom, 4.20 g/cm³", "Neighbours: Al has 4 Sb at 2.67 Å [tetrahedron]. Sb has 4 Al at 2.67 Å [tetrahedron].", "Formation energy: −0.103 eV per atom, from fcc Al (space group Fm-3m) and rhombohedral Sb (space group R-3m).", "Magnetism: no moments survive from a start with parallel spins.", "Band gap (revTPSS): 1.25 eV, indirect, from Γ to a point near k = (0.92, 0, 0). The least direct gap is 1.79 eV, at Γ. Here k is in the reciprocal axes of the conventional cell."]}, "run_times": {"this_calculation": ["VASP, revTPSS single point, 2 runs (2 atoms): 27 s (7×7×7 k-mesh) and 59 s (5×5×5 k-mesh, spin-polarised, light settings) on 4 vCPUs (AMD EPYC).", "The learned potential PET-OMat, finite-difference Hessian to precondition DFT's relaxation (2 atoms): 9 s on 4 vCPUs (AMD EPYC).", "VASP, revTPSS relaxation (2 atoms, 5×5×5 k-mesh, 3 steps): 88 s on 4 vCPUs (AMD EPYC).", "VASP, revTPSS single point with band energies (2 atoms, 6×6×6 k-mesh, bands at 66 k-points): 1.9 min on 4 vCPUs (AMD EPYC).", "Together these used 20 vCPU-minutes."]}}